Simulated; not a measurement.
{"formula": "HgO", "space_group": "P3_221", "property": "quasiparticle band gap", "method": {"name": "G₀W₀ from r²SCAN with the DFT code's correction for the incomplete basis, without phonons or spin–orbit coupling, but for the values that name the coupling", "program": "The DFT code, with the basis correction from", "known_error": "In our tests on 12 compounds of Cd, G₀W₀ from r²SCAN with the basis correction and the self-energy's diagonal alone missed 12 measured band gaps by 0.1 eV on average (by 4% in the median) and by 0.3 at worst, and was too wide in 5 and too narrow in 7. Spin–orbit coupling was included in those tests. No compound of Hg was in those tests. No compound in those tests contains O, or has a measured gap over 2.58 eV, so the error may be larger here."}, "notes": ["For the gap with spin–orbit coupling, each band edge is moved as the coupling moves it in r²SCAN.", "Coordinates of k are in the reciprocal axes of the conventional cell."], "values": {"band_gap_eV": 2.47, "gap_type": "indirect", "valence_top_at": "near k = (0.17, 0, 0.42)", "conduction_bottom_at": "Γ", "least_direct_gap_eV": 2.59, "least_direct_gap_at": "near k = (0, 0, 0.08)", "numerical_error_eV": 0.25, "quasiparticle_weight_at_valence_top": 0.74, "quasiparticle_weight_at_conduction_bottom": 0.78, "gap_between_the_same_states_in_r²SCAN_eV": 1.59, "gap_between_the_same_states_with_bare_exchange_eV": 8.5, "band_gap_with_spin_orbit_eV": 2.46, "least_direct_gap_with_spin_orbit_eV": 2.59}, "measured": ["Measured on HgO (Pnma): band gap 2.2 eV (at an unstated temperature).", "Measured on HgO (montroydite, Pnma): band gap 1.9 eV."], "structure": {"cell": {"a": 3.567, "c": 8.732}, "sites": [["Hg", "3a", 0.2426, 0, "2/3"], ["O", "3b", 0.537, 0, "1/6"]], "relaxed_in": "r²SCAN+rVV10", "starting_structure": "a calculated one from the Materials Project"}, "ground_state": {"method": "r²SCAN+rVV10", "program": "dft", "energy_above_hull_meV_per_atom": 0, "band_gap_eV": 1.57, "band_gap_with_spin_orbit_eV": 1.55, "magnetic_order": "none"}, "notes_on_the_results": {"notes": ["G₀W₀ starts from r²SCAN without rVV10, whose gap on this structure is 1.58 eV.", "On 144 k-points, with the screening and the empty bands cut off at 100 eV, G₀W₀'s gap is an unconverged 2.50 eV between the final edge states. Extrapolating the mesh, from 54 and 144 points, changes that by 0.00 eV. The DFT code's own correction for the incomplete basis, taken from two further runs on that finer mesh, one without it and one with it and with the program's own choice of bands and screening cutoff, changes it by −0.02 eV. An edge lies between the mesh's points, where the correction is interpolated. The numerical error is about ±0.25 eV, mostly from the basis. The basis's share of that error isn't measured for this crystal, but is taken as 40% of the correction, and at least 0.25 eV.", "The compact d levels of Hg converge very slowly with the basis in GW, so where they form a band edge, the gap rests on the DFT code's correction for that basis, and may be off by a few tenths of an eV. Its accuracy isn't established for Hg, where the error may be larger.", "As is usual, this G₀W₀ takes only the self-energy's diagonal, and linearises the quasiparticle equation. The weights Z are from the runs without the basis correction.", "The DFT code gives the quasiparticle levels and their correction for the basis, and our own scripts extrapolate them in k-points and interpolate them onto a denser mesh of k-points."]}, "run_times": {"this_property": ["G₀W₀@r²SCAN quasiparticle energies with their ground state (6 atoms, 54 k-points, 257 bands, 100 eV screening cutoff): 3.2 min on 4 vCPUs (Intel Xeon).", "G₀W₀@r²SCAN quasiparticle energies with their ground state (6 atoms, 144 k-points, 257 bands, 100 eV screening cutoff): 3.6 min on 16 vCPUs (Intel Xeon).", "r²SCAN+rVV10 single point with band energies, 2 runs (6 atoms, 144 k-points): 7 s (bands at 3 k-points) and 9 s (bands at 24 k-points) on 4 vCPUs (Intel Xeon).", "G₀W₀@r²SCAN quasiparticle energies without the basis correction, with their ground state (6 atoms, 144 k-points, 257 bands, 100 eV screening cutoff): 74 s on 4 vCPUs (Intel Xeon).", "G₀W₀@r²SCAN quasiparticle energies with the basis correction, with their ground state (6 atoms, 144 k-points, 183 bands, 100 eV screening cutoff): 59 s on 4 vCPUs (Intel Xeon).", "r²SCAN single point, 2 runs (6 atoms): 4 s (144 k-points) and 8 s (540 k-points) on 4 vCPUs (AMD EPYC).", "r²SCAN single point with band energies, 4 runs (6 atoms, 144 k-points): from 5 s (bands at 21 k-points) to 9 s (bands at 70 k-points) on 4 vCPUs, summing to 25 s.", "r²SCAN+SOC single point with band energies (6 atoms, 144 k-points, with a search for the band edges): 18 s on 16 vCPUs (AMD EPYC).", "Together these used 88 vCPU-minutes."]}}